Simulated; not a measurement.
{"formula": "LaY2Ir2PtZn3", "space_group": "Amm2", "property": "orbital make-up of the electronic states", "method": {"name": "r²SCAN, with Löwdin's projections of the states", "program": "our DFT code", "known_error": "In our tests on 61 crystals, our DFT code and VASP agreed within 0.05 eV on a centre and 1 point on a share nine times in ten, but another choice of orbitals often changes a share by 10 to 60% of itself, and typically moves a centre by 0.1 eV, or by 0.3 for an early metal's d and 0.7 for a metal's p."}, "notes": ["Our DFT code projects the states on free atoms' orbitals, made orthogonal by Löwdin's method, and our own script averages over energy, so counts and shares are approximate.", "A shell's centre is the mean energy of the middle 80% of its filled states, over all its element's atoms, and its marks are the means around their 10% and 90% points. Its count includes its share of the bonds, so a formally empty shell has one too.", "In our tests against measurement (in arXiv:1505.05245 and arXiv:2007.11150), r²SCAN put the d states of Zn and Cd 1.6 to 3.2 eV too high.", "Energies are from the Fermi level, and states are counted down to −12 eV, or −17 for La 5d, Y 4d and Zn 3d. A shell may have gaps between its marks, so its centre is a mean and needn't be a level. Weight in a distant band can pull a mark far out, and the centre too.", "Densities of states are of both spins, and are converged to about 5%, except beside narrow peaks and in dips. Those at the Fermi level are averaged over about 0.1 eV, so beside a steep edge they take in its tail.", "The rest of the states lies in shells that aren't named, such as most elements' outer s, or in no orbital, as between the atoms. Most metals' empty p shells aren't projected on, so their neighbours' counts and shares take in part of that weight.", "The d shells of La and Y are wide enough to take in part of the neighbours' states, so their weight in the filled states and at the Fermi level can be too high.", "The f shell of La is empty in the free atom, so its count is mixed in from other states, and its weight in the filled states and at the Fermi level depends much on the projection.", "These states are calculated without spin–orbit coupling, which would split Ir 5d and Pt 5d."], "structure": {"cell": {"a": 3.919, "b": 12.503, "c": 7.24}, "sites": [["La", "2a", 0, 0, 0], ["Y", "4d", 0, 0.205, 0.3786], ["Ir", "4e", 0.5, 0.1692, 0.0818], ["Pt", "2a", 0, 0, 0.5797], ["Zn", "2b", 0.5, 0, 0.3448], ["Zn", "4e", 0.5, 0.1282, 0.7026]], "relaxed_in": "r²SCAN", "starting_structure": "a calculated one from the Open Quantum Materials Database"}, "values": {"filled_shells": {"La 5d": {"electrons_per_atom": 2.5, "centre_eV": -2.84, "lower_mark_eV": -5.5, "upper_mark_eV": -0.5}, "La 4f": {"electrons_per_atom": 0.2, "centre_eV": -1.98, "lower_mark_eV": -3.8, "upper_mark_eV": -0.3}, "Y 4d": {"electrons_per_atom": 2.2, "centre_eV": -2.76, "lower_mark_eV": -5.5, "upper_mark_eV": -0.5}, "Ir 5d": {"electrons_per_atom": 8.3, "centre_eV": -2.44, "lower_mark_eV": -3.7, "upper_mark_eV": -1.4}, "Pt 5d": {"electrons_per_atom": 9.2, "centre_eV": -3.41, "lower_mark_eV": -5.1, "upper_mark_eV": -2.3}, "Zn 3d": {"electrons_per_atom": 10.0, "centre_eV": -7.26, "lower_mark_eV": -7.4, "upper_mark_eV": -7.0}}, "states_at_the_fermi_level_per_eV_per_atom": 0.49, "mean_states_per_eV_per_atom_in_ranges_from_the_fermi_level": {"−1.5 to 0 eV": 0.43, "−0.3 to 0 eV": 0.5, "0 to 0.3 eV": 0.5, "0 to 1.5 eV": 0.58}, "shares_at_the_fermi_level_percent": {"Y 4d": 29, "La 5d": 16, "Ir 5d": 14, "Pt 5d": 3, "La 4f": 2, "Zn 3d": 1, "the rest": 36}, "states_at_the_fermi_level_per_eV_per_atom_of_its_element": {"La 5d": 0.69, "La 4f": 0.096, "Y 4d": 0.64, "Ir 5d": 0.31, "Pt 5d": 0.13, "Zn 3d": 0.008}}, "ground_state": {"method": "r²SCAN", "program": "our DFT code", "energy_above_hull_meV_per_atom": 19, "magnetic_order": "none"}, "notes_on_the_results": {"notes": ["Within 1.5 eV of the Fermi level the density of states, per eV and atom and averaged over about 0.1 eV, is highest (0.71) at +0.70 eV. Within 1.5 eV of the Fermi level it is lowest (0.26) at −0.50 eV."]}, "run_times": {"this_property": ["Our DFT code, r²SCAN single point with density of states (9 atoms, 324 k-points, 2,057-point k-mesh for the density of states): 44 s on 16 vCPUs (AMD EPYC)."]}}